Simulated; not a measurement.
{"step": "C6H6* → cyclo[CCHCHCHCHCH]* + H*", "abbreviations": {"C6H6": "benzene, C6H6"}, "face": "Mo(110)", "about": "Part of a network of reactions for the thermal atomic layer deposition of Mo on itself. The slab was cut from the crystal at rev-vdW-DF2's lattice (a = 3.149 Å), and is 6.7 Å thick, with its lowest 50% of atoms held. In rev-vdW-DF2's tests of this slab with Cl, CO and an adatom, a finer k-mesh than the energies' moved an energy of adsorption by up to 0.03 eV (1.5%), a wider cell (where the site was the same) by 0.02 eV (0.8%), and more held layers by 0.02 eV (0.9%), where the percentages are of those energies' mean size. ", "method": "Plane-wave PAW DFT in our DFT code. rev-vdW-DF2 made the structures and vibrations, from starts that learned potentials proposed, and r²SCAN+rVV10, optB88-vdW and RPBE are single points on those structures. optB88-vdW is close kin to rev-vdW-DF2, so their agreement shows little, and RPBE has no dispersion, so it binds large fragments too weakly. A star marks what is adsorbed. Each fragment is alone in its cell on a clean face, where a film that grows is crowded and rough. Energies are electronic, with no zero-point energy unless they say so. The slab is Mo64, with its lowest 32 atoms held, in a cell of 1.12 nm² by 22.5 Å, with a dipole correction. Its k-mesh is 2×2 shifted for structures and 3×3 for energies, which are extrapolated from a Gaussian smearing of 0.2 eV. Each energy had a search for lower electronic states. rev-vdW-DF2's also tested for a magnet, and the other methods have spin only where it found one. Wavenumbers are with the slab held still, so by the reduced mass the stretch of a bond to one of its atoms is too low, by up to about half where that atom is much the lighter. Reactants and products are each at their lowest found, and apart, from runs that aren't among those timed here. Free molecules and solids were relaxed in rev-vdW-DF2 too, in cells and meshes of their own, and each method has one cutoff for them and the slab. Atoms count as bonded within 1.22 times the sum of their covalent radii plus 0.1 Å, and hollows of different stacking aren't told apart.", "search": "The learned potential PET-MAD began 18 scans and 40 guesses with the bonds half made, and refined the lowest, which it also tried at 24 other places. Another learned potential climbed from 32 copies of the lowest tops. DFT tried 4 of the lowest paths, and a lower one may exist. Moves between sites and conformers are taken to be faster than the step. One calculator jumped between all these structures, which is the likely cause of any warning on its trajectory's energy.", "known_errors": ["Against 15 barriers of small molecules on Ru, Rh, Ir and NiAl, derived from measurements (three are those of functionals that match molecular beams, one of them RPBE), the mean absolute error was 0.41 eV (46% of the mean size) in rev-vdW-DF2, 0.50 (55%) in r²SCAN+rVV10, 0.35 (39%) in optB88-vdW and 0.16 (18%) in RPBE. On average rev-vdW-DF2 put the 7 from the gas 0.56 eV (77%) too low, the 5 splittings on the surface 0.29 eV (31%) too low and the 3 recombinations 0.28 eV (22%) too high. In rev-vdW-DF2, 29 differences between them of over 0.2 eV (0.87 on average) were 58% off, and 86% had the right sign. So rev-vdW-DF2 missed our pass mark (0.2 eV and 25%, with differences under 50% off and 85% right in sign). RPBE met it. Trends between faces are barely tested. No measured case had a halogen, a precursor or a large ligand, or was on Mo or a silicide.", "A random 162 steps were searched again on PET-MAD alone, about three times as hard and from another seed. In rev-vdW-DF2 its top was over 0.1 eV lower (about 14% of a typical barrier) in 24, and that much higher in 11. Only 10 of the lower ones were converged saddles that lead to the products, and those were at most 0.5 eV lower.", "As a test of the program alone, VASP made r²SCAN+rVV10 single points on the same structures for 1099 steps of smaller fragments without spin. Its barriers differed from our DFT code's by a mean 0.004 eV (0.6% of their mean size), and by at most 0.03."], "outcome": "The top is a saddle that was converged on DFT's forces, with a negative curvature along its mode. DFT relaxations from its two sides gave the structures before and after it. Those could stop at 0.05 eV/Å, so either may be a shelf and no true minimum.", "top_above_the_reactants_eV": {"rev-vdW-DF2": 0.86, "r²SCAN+rVV10": 0.93, "optB88-vdW": 0.89, "RPBE": 0.91, "range": "0.07 eV, 8% of their mean size (0.07 eV without RPBE)"}, "top_above_the_free_molecule_eV": {"rev-vdW-DF2": -1.65, "r²SCAN+rVV10": -1.87, "optB88-vdW": -1.44, "RPBE": -0.03, "range": "1.84 eV, 147% of their mean size (0.43 eV without RPBE)", "signs": "too near zero to tell"}, "reaction_energy_eV": {"rev-vdW-DF2": 0.11, "r²SCAN+rVV10": 0.07, "optB88-vdW": 0.21, "RPBE": 0.23, "range": "0.16 eV, 103% of their mean size (0.14 eV without RPBE)", "signs": "agree"}, "rates": {"about": "By transition-state theory, at kT/h over the highest in free energy of the top and the two sides, with no tunnelling, diffusion or count of equivalent paths. Where two fragments meet, a constant is per site, and is to be multiplied by both coverages. The adsorbate's atoms vibrate harmonically on a rigid slab, with imaginary modes and those under 50 cm⁻¹ raised to that, which understates the entropy of what is loosely bound.", "°C": [200, 300, 400], "forward": {"rev-vdW-DF2_zero_point_change_to_the_top_eV": -0.17, "rev-vdW-DF2_prefactor_over_the_top_at_300_°C_per_s": "1.0e+13", "log10_rate_constant_per_s": {"rev-vdW-DF2": [5.6, 6.9, 7.9], "r²SCAN+rVV10": [4.8, 6.3, 7.4], "optB88-vdW": [5.2, 6.7, 7.7], "RPBE": [5.0, 6.5, 7.5], "range": [0.8, 0.6, 0.5], "range_without_RPBE": [0.8, 0.6, 0.5]}}, "backward": {"rev-vdW-DF2_zero_point_change_to_the_top_eV": -0.03, "rev-vdW-DF2_prefactor_over_the_top_at_300_°C_per_s": "3.9e+13", "log10_rate_constant_per_s": {"rev-vdW-DF2": [5.8, 7.3, 8.3], "r²SCAN+rVV10": [4.6, 6.3, 7.4], "optB88-vdW": [6.5, 7.8, 8.8], "RPBE": [6.6, 7.9, 8.8], "range": [2.0, 1.6, 1.4], "range_without_RPBE": [1.9, 1.5, 1.4]}}, "from_the_gas": {"about": "Of an ideal gas that is trapped at every collision, and then either leaves or takes this step, on 15 sites a nm².", "collisions_per_site_and_s_at_10_Pa": [9100.0, 8300.0, 7700.0], "log10_chance_per_collision": {"rev-vdW-DF2": [0.0, 0.0, 0.0], "r²SCAN+rVV10": [0.0, 0.0, 0.0], "optB88-vdW": [0.0, 0.0, 0.0], "RPBE": [-1.4, -1.7, -1.9], "range": [1.4, 1.7, 1.9], "range_without_RPBE": [0.0, 0.0, 0.0]}}}, "in_rev-vdW-DF2": {"apart": {"C6H6*": "C to 2 Mo (×2); C to 1 Mo (×3); C to 3 Mo", "cyclo[CCHCHCHCHCH]*": "C to 3 Mo; C to 2 Mo (×2); C to 1 Mo (×3)", "H*": "H to 3 Mo"}, "along_the_path": {"before": {"eV_against_the_top_on_the_structures_mesh": -0.87, "parting_C3–H4_Å": 1.12, "bonded": "C to 1 Mo (×3); C to 3 Mo; C to 2 Mo (×2)"}, "top": {"eV_against_the_top_on_the_structures_mesh": 0.0, "parting_C3–H4_Å": 1.68, "bonded": "C to 1 Mo (×5); C to 3 Mo; H to 1 Mo"}, "after": {"eV_against_the_top_on_the_structures_mesh": -0.86, "parting_C3–H4_Å": 2.7, "bonded": "C to 1 Mo (×5); C to 3 Mo; H to 3 Mo"}}, "at_the_top": {"bonds_to_the_slab_Å": {"C1–Mo(s)": [2.22], "C3–Mo(s)": [2.15, 2.47, 2.57], "H4–Mo(s)": [1.82], "C5–Mo(s)": [2.2], "C7–Mo(s)": [2.56], "C9–Mo(s)": [2.26], "C11–Mo(s)": [2.57]}, "own_bonds_Å": {"C1–C3": 1.47, "C3–C5": 1.47, "C5–C7": 1.43, "C7–C9": 1.45, "C1–C11": 1.43, "C9–C11": 1.45}, "bader_charge_e": -1.14, "bader_charges_e": {"C1": -0.18, "C3": -0.39, "C5": -0.18, "C7": -0.14, "C9": -0.19, "C11": -0.14}, "work_function_eV": {"clean": 4.84, "with_it": 4.25}, "d_band_centre_of_the_bonded_atoms_when_clean_eV": -0.21, "largest_move_of_a_slab_atom_Å": 0.19, "wavenumbers_cm-1": "1071i 91 134 152 218 246 354 429 457 500 553 554 605 643 681 694 834 836 892 917 943 959 1074 1096 1145 1263 1295 1327 1361 1392 1586 3023 3036 3038 3052 3061", "structure_Å": "C1 0.00 0.00 2.19; H2 0.06 -1.01 2.61; C3 1.21 0.69 1.72; H4 2.77 0.05 1.81; C5 1.39 2.07 2.18; H6 2.35 2.41 2.58; C7 0.22 2.86 2.34; H8 0.31 3.89 2.71; C9 -1.09 2.24 2.39; H10 -1.91 2.80 2.85; C11 -1.17 0.80 2.38; H12 -2.08 0.33 2.78; Mo(s) -0.56 -0.09 0.04; Mo(s) 2.28 -0.17 0.07; Mo(s) 1.24 2.48 0.02; Mo(s) -1.49 2.48 0.18"}}, "notes": ["No barrier was sought between the gas and its adsorbed state."], "run_times": ["a search for a fragment's poses with the learned potential PET-MAD (76 atoms): 337 s on 16 vCPUs (AMD EPYC).", "a search for a step's saddles with the learned potential PET-MAD (76 atoms): 724 s on 16 vCPUs (AMD EPYC).", "rev-vdW-DF2 search for a saddle and its ends in our DFT code, with the learned potential PET-MAD choosing the steps, 2 runs (76 atoms): 485 to 1,148 s each on 16 vCPUs (AMD EPYC).", "rev-vdW-DF2 relaxation of a slab in our DFT code (64 atoms): 29 s on 16 vCPUs (AMD EPYC).", "rev-vdW-DF2 single point on a slab in our DFT code, with a search for lower electronic states, 3 runs (64 to 76 atoms): 19 to 363 s each on 16 vCPUs (AMD EPYC).", "r²SCAN+rVV10 single point on a slab in our DFT code, with a search for lower electronic states, 2 runs (64 to 76 atoms): 123 to 180 s each on 16 vCPUs (AMD EPYC).", "optB88-vdW single point on a slab in our DFT code, with a search for lower electronic states, 2 runs (64 to 76 atoms): 37 to 53 s each on 16 vCPUs (AMD EPYC).", "RPBE single point on a slab in our DFT code, with a search for lower electronic states, 2 runs (64 to 76 atoms): 32 to 51 s each on 16 vCPUs (AMD EPYC).", "searches for saddles and their ends with a learned potential, and not DFT (76 atoms): 22 s on one shared H100.", "rev-vdW-DF2 force constants of an adsorbate by finite differences in our DFT code, 2 runs (76 atoms): 596 to 670 s each on 16 vCPUs (AMD EPYC)."]}